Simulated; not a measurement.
{"material": "amorphous Sn₆₅Ga₂₇Zn₈ oxide", "family": "amorphous oxide semiconductors", "design": {"base": "Sn", "second": "Zn", "second_percent": 8, "third": "Ga", "third_percent": 27, "fourth": null, "fourth_percent": 0}, "nominal_atomic_percent": {"Ga": 9.69, "O": 64.09, "Sn": 23.34, "Zn": 2.87}, "method": "One cell of this glass, which learned potentials quenched from the melt and DFT then relaxed. One cell's values scatter about the glass's. Springs kept the hot anions from pairing. So fast a quench leaves more disorder than a real glass has, and the composition may really crystallise or unmix. VASP then calculated the cells in r²SCAN+rVV10 at one k-point, without spin. A cell counts as relaxed if no force is over 0.15 eV/Å. A learned potential proposes how the ions follow a strain or a field, and directions in which it slides are pinned. That can leave one cell's modulus a fifth too high. The moduli are Voigt's averages, an upper bound. Neighbours are counted within 1.32 times the cation's usual distance to its three nearest anions, and their means are over the cations. The mean bond length averages each kind of bond's median. The formation energy is from the elements' crystals and molecules, whose runs had their own cutoff and k-meshes, with no correction. The electrons' responses are plain r²SCAN's. ε∞ is from our DFT code, by perturbation theory on a 3×3×3 mesh, with the cells as VASP had relaxed them. The ions' part of κ is VASP's, with Born charges from a finite field at one k-point. The spectrum is VASP's, of independent electrons on a 3×3×3 mesh, with the empty bands raised by HSE06's shift. Tauc's line is fitted where α is 30,000 to 200,000 per cm, and no gap is given where it ends well below the cells' lowest transitions. The index is at 633 nm, from our DFT code's ε∞, with that spectrum's dispersion.", "check_against_measurements": {"summary": "Against measurements on dense films and bulk glasses of oxides and oxynitrides, this method's mean error, and its root-mean-square error in a change, were: density 1% low and 5% (45 cases); Young's modulus 18% low and 21% (29 cases); index 1% high and 3% (34 cases); dielectric constant κ 3% low and 37% (76 cases); Tauc gap 13% low and 23% (31 cases, and 1 with no value). Over amorphous materials of all sorts, they were 1% high and 2% for 50 bond lengths, and 1% high and 13% for 53 coordination numbers. No formation energy or thermal conductivity was compared. Those cases had ε∞ from VASP's finite field at one k-point, so the index and κ with our DFT code's ε∞ haven't been compared with measurements.", "properties": {"density": {"bar": "met", "least_change_taken_as_resolved": "12%"}, "Young's modulus": {"bar": "missed, with an error in a change of 21% (23% among films), against a bar of 11% and 64% for predicting no change", "least_change_taken_as_resolved": "26%"}, "refractive index": {"bar": "missed, with an error in a change of 4.1% among films, against a bar of 3.5% and 19% for predicting no change", "least_change_taken_as_resolved": "7%"}, "dielectric constant κ": {"bar": "missed, with an error in a change of 37% (45% among films), against a bar of 15% and 90% for predicting no change", "least_change_taken_as_resolved": "57%"}, "mean bond length": {"bar": "missed, with an error in a change of 2.7% among films, against a bar of 2% and 22% for predicting no change", "least_change_taken_as_resolved": "4%"}, "mean coordination number": {"bar": "missed, with an error in a change of 13% (15% among films), against a bar of 10% and 69% for predicting no change", "least_change_taken_as_resolved": "17%"}}}, "atoms_in_the_cell": {"Ga": 10, "O": 66, "Sn": 24, "Zn": 3}, "density_g_per_cm3": 6.279, "youngs_modulus_gpa": 130.856, "mean_coordination": 5.432, "mean_bond_length_angstrom": 2.024, "formation_energy_ev_per_atom": -1.794, "static_dielectric_constant": 13.82, "refractive_index": 2.103, "bulk_modulus_gpa": 119.037, "shear_modulus_gpa": 49.688, "electronic_dielectric_constant": 4.21, "hse06_gap_between_levels_at_gamma_ev": 2.295, "failures": [], "structure_from_the_learned_potential": {"cubic_cell_side_angstrom": 10.841, "positions_angstrom": {"Ga": [[8.66, 3.872, 5.343], [2.934, 5.982, 5.896], [9.49, 2.441, 2.453], [7.462, 8.451, 10.296], [0.986, 9.33, 5.469], [6.789, 4.012, 7.995], [4.721, 6.758, 8.32], [6.097, 2.06, 3.601], [5.901, 5.891, 0.366], [3.754, 4.074, 3.733]], "O": [[5.794, 9.313, 10.49], [4.21, 1.973, 10.488], [10.7, 4.315, 10.629], [2.07, 8.221, 10.169], [3.526, 0.844, 6.45], [3.099, 6.556, 7.625], [1.893, 0.839, 2.686], [9.419, 9.099, 3.527], [7.223, 5.242, 5.111], [3.784, 10.568, 0.551], [8.297, 3.414, 3.568], [6.863, 1.01, 10.293], [9.996, 5.148, 5.209], [10.308, 2.654, 5.604], [1.505, 2.221, 0.322], [7.332, 6.619, 10.192], [8.404, 9.41, 9.179], [8.162, 9.127, 1.02], [10.774, 2.472, 8.541], [5.567, 3.884, 3.212], [5.766, 0.198, 7.784], [0.426, 8.298, 1.992], [0.563, 0.061, 8.577], [7.389, 9.805, 6.142], [4.386, 9.877, 4.772], [9.222, 2.145, 0.573], [3.602, 7.224, 4.481], [9.785, 0.774, 3.072], [2.639, 3.135, 8.022], [2.625, 2.788, 4.78], [6.256, 9.787, 2.755], [6.658, 7.903, 4.443], [9.818, 7.004, 0.148], [7.785, 3.087, 6.749], [2.403, 9.145, 6.704], [3.101, 3.541, 2.009], [3.694, 9.792, 8.84], [0.202, 3.545, 2.749], [8.683, 7.391, 6.7], [1.207, 0.486, 5.42], [0.165, 10.509, 0.456], [4.614, 6.875, 10.173], [5.442, 8.09, 7.158], [1.591, 6.081, 1.677], [5.919, 6.536, 2.114], [10.199, 9.993, 6.016], [2.154, 5.279, 4.107], [7.848, 4.595, 1.092], [1.282, 5.006, 6.619], [6.223, 5.753, 7.719], [8.838, 0.7, 7.499], [6.906, 1.758, 1.932], [7.459, 0.949, 4.488], [0.808, 7.43, 5.173], [0.03, 8.14, 7.876], [2.332, 4.746, 10.127], [1.734, 9.41, 3.771], [8.819, 6.286, 3.017], [5.546, 4.189, 10.704], [3.546, 8.126, 2.015], [10.182, 5.427, 8.383], [7.954, 3.82, 9.405], [4.217, 4.648, 5.608], [5.27, 3.051, 8.146], [4.384, 1.326, 3.095], [5.584, 2.15, 5.488]], "Sn": [[0.776, 3.904, 4.717], [1.391, 4.161, 1.106], [9.022, 5.336, 10.232], [1.034, 4.212, 8.653], [3.23, 1.543, 1.352], [7.102, 1.127, 6.509], [6.834, 6.896, 6.14], [1.622, 9.214, 8.53], [4.366, 9.836, 6.813], [9.271, 7.804, 1.969], [4.979, 8.335, 3.424], [5.072, 0.338, 9.721], [1.881, 7.317, 3.278], [3.99, 2.84, 6.583], [2.975, 0.652, 4.442], [3.894, 8.632, 0.097], [7.723, 9.836, 4.159], [8.984, 9.339, 7.396], [7.198, 5.155, 3.032], [0.33, 10.372, 2.457], [10.562, 6.47, 6.651], [7.137, 2.854, 0.236], [10.729, 1.122, 6.851], [10.757, 1.337, 10.273]], "Zn": [[3.929, 3.683, 9.626], [7.078, 10.77, 1.208], [0.858, 7.182, 0.279]]}}, "structure_relaxed_by_dft": {"cubic_cell_side_angstrom": 10.826, "positions_angstrom": {"Ga": [[8.652, 3.862, 5.338], [2.929, 5.995, 5.894], [9.46, 2.428, 2.448], [7.458, 8.448, 10.283], [0.979, 9.318, 5.461], [6.768, 4.001, 7.99], [4.702, 6.746, 8.325], [6.094, 2.065, 3.603], [5.9, 5.884, 0.374], [3.747, 4.077, 3.728]], "O": [[5.781, 9.29, 10.449], [4.22, 1.966, 10.484], [10.677, 4.308, 10.613], [2.064, 8.216, 10.157], [3.529, 0.844, 6.434], [3.064, 6.57, 7.637], [1.877, 0.852, 2.682], [9.417, 9.062, 3.544], [7.214, 5.234, 5.114], [3.763, 10.548, 0.563], [8.275, 3.405, 3.563], [6.861, 1.002, 10.28], [9.986, 5.151, 5.191], [10.288, 2.645, 5.581], [1.504, 2.218, 0.305], [7.317, 6.612, 10.155], [8.471, 9.393, 9.2], [8.146, 9.103, 1.041], [10.757, 2.473, 8.516], [5.556, 3.897, 3.203], [5.761, 0.199, 7.78], [0.439, 8.289, 1.985], [0.568, 0.055, 8.556], [7.361, 9.791, 6.144], [4.386, 9.859, 4.758], [9.206, 2.138, 0.562], [3.613, 7.213, 4.473], [9.747, 0.743, 3.05], [2.62, 3.111, 8.013], [2.616, 2.785, 4.775], [6.253, 9.794, 2.761], [6.664, 7.886, 4.441], [9.8, 6.992, 0.154], [7.783, 3.078, 6.753], [2.408, 9.125, 6.684], [3.09, 3.534, 2.001], [3.681, 9.794, 8.824], [0.199, 3.532, 2.742], [8.658, 7.376, 6.708], [1.202, 0.491, 5.424], [0.19, 10.497, 0.449], [4.595, 6.858, 10.178], [5.418, 8.076, 7.15], [1.588, 6.073, 1.671], [5.919, 6.553, 2.127], [10.16, 9.979, 5.984], [2.155, 5.276, 4.092], [7.82, 4.601, 1.088], [1.281, 4.997, 6.611], [6.195, 5.738, 7.713], [8.823, 0.699, 7.498], [6.917, 1.764, 1.935], [7.475, 0.961, 4.495], [0.819, 7.413, 5.154], [0.044, 8.128, 7.839], [2.319, 4.755, 10.103], [1.748, 9.409, 3.763], [8.837, 6.247, 3.003], [5.523, 4.18, 10.696], [3.544, 8.11, 2.015], [10.158, 5.427, 8.367], [7.94, 3.811, 9.395], [4.212, 4.65, 5.618], [5.255, 3.022, 8.148], [4.376, 1.337, 3.09], [5.578, 2.156, 5.485]], "Sn": [[0.775, 3.899, 4.699], [1.385, 4.16, 1.098], [9.006, 5.331, 10.213], [1.027, 4.212, 8.63], [3.222, 1.542, 1.352], [7.089, 1.131, 6.508], [6.813, 6.886, 6.14], [1.629, 9.194, 8.51], [4.365, 9.825, 6.797], [9.275, 7.786, 1.978], [4.992, 8.323, 3.413], [5.069, 0.331, 9.711], [1.894, 7.312, 3.265], [3.978, 2.839, 6.576], [2.97, 0.644, 4.431], [3.883, 8.618, 0.1], [7.73, 9.831, 4.161], [8.967, 9.329, 7.388], [7.192, 5.155, 3.037], [0.335, 10.354, 2.448], [10.544, 6.465, 6.632], [7.112, 2.852, 0.232], [10.706, 1.122, 6.839], [10.736, 1.332, 10.251]], "Zn": [[3.908, 3.672, 9.618], [7.116, 10.77, 1.218], [0.852, 7.164, 0.261]]}}, "run_times": ["melt and quench on the learned potential PET-MAD-S 1.6, 3 runs (100 to 103 atoms): 2,400 to 3,637 s each on 16 vCPUs (AMD EPYC, Intel Xeon).", "r²SCAN response to a field in our DFT code, 4 runs (100 to 103 atoms): 27 to 32 s each on one H100."]}